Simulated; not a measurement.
{"formula": "Ba2YTaO6", "space_group": "C2/m", "property": "spin–orbit splittings at the band edges", "method": {"name": "r²SCAN with spin–orbit coupling", "program": "dft", "known_error": "In our tests on 11 semiconductors with no atom heavier than tellurium, r²SCAN's split-off energies were typically 5% under the measured ones (in Carrier and Wei, arXiv:cond-mat/0403409), while its gaps are usually too narrow, and its spin splittings have had only one test against measurement (Sakano et al., arXiv:1205.3005)."}, "notes": ["The bands, and so the gap, were made self-consistent with spin–orbit coupling, with no atom moved.", "The crystal has an inversion, which with time reversal keeps every level twofold, so no band's spins are split.", "Coordinates of k are in the reciprocal axes of the conventional cell.", "The remaining notes are on the crystal's structure and ground state.", "In a wide-gap oxide of Ti, V, Nb, Ta, Mo or W, the gap in r²SCAN is typically 0 to 15% below the measured edge of absorption, by our tests."], "structure": {"cell": {"a": 10.344, "b": 5.973, "c": 5.989, "beta": 125.33}, "sites": [["Ba", "4i", 0.2498, 0, 0.7489], ["Y", "2a", 0, 0, 0], ["Ta", "2d", 0, 0.5, 0.5], ["O", "4i", 0.2647, 0, 0.2299], ["O", "8j", 0.0178, 0.2641, 0.2829]], "relaxed_in": "r²SCAN", "starting_structure": "a guess, made by putting other elements into another crystal's structure, and relaxing or resizing it with learned potentials"}, "values": {"r²SCAN_gap_without_the_coupling_eV": 4.09, "r²SCAN_gap_with_the_coupling_eV": 4.03, "valence_top_at": "near k = (0.38, 0, 0)", "conduction_bottom_at": "Γ", "valence_spin_splitting_meV": 0, "valence_spin_splitting_coefficient_α_eV_Å": 0, "conduction_split_off_energy_eV": 0.24, "conduction_spin_splitting_meV": 0, "conduction_spin_splitting_coefficient_α_eV_Å": 0}, "measured": ["Measured on Ba2YTaO6 (Fm-3m): band gap 4.6 eV (powder, diffuse reflectance)."], "ground_state": {"method": "r²SCAN", "program": "dft", "energy_above_hull_meV_per_atom": 0, "magnetic_order": "none"}, "notes_on_the_results": {"notes": ["Without the coupling, the conduction edge at Γ has three levels within 36 meV. With it, the second pair of levels there lies 23 meV higher than the first, and the third 251 meV higher. That fits one threefold level which the crystal field has split, with a split-off energy of 238 meV, though the levels' orbitals weren't examined.", "Without the coupling, the valence edge isn't a threefold level that lies clear of the other bands, so it gets no split-off energy."]}, "run_times": {"this_property": ["r²SCAN+SOC single point with band energies (10 atoms, 4×4×4 k-mesh, with a search for the band edges over many further k-points): 10 s on 16 vCPUs (AMD EPYC)."]}}